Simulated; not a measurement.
{"formula": "PdRhTe6", "space_group": "R-3", "property": "plasma frequency and Fermi velocity", "method": {"name": "r²SCAN+rVV10", "program": "The DFT code and BoltzTraP2 26.3.1", "known_error": "In our tests on 28 metals, its plasma frequencies missed the measured ones by 13% in the median and were mostly too high, most of all in the magnets Fe and FeSn, at 1.7 and 2.6 times the measured."}, "notes": ["BoltzTraP2 interpolated the bands from 1342 irreducible k-points. The sums over the Fermi surface are at 300 K, without spin–orbit coupling. The plasma frequency is Drude's, unscreened. All electrons are taken to have one mean free path λ, which isn't calculated. Correlations that make electrons heavier are left out."], "values": {"plasma_frequency_eV": 3.93, "rms_fermi_velocity_1e5_m_per_s": 5.25, "resistivity_times_mean_free_path_1e-16_ohm_m2": 18.2, "lowest_plasma_frequency_eV": 3.5, "highest_plasma_frequency_eV": 4.68, "resistivity_times_mean_free_path_along_best_axis_1e-16_ohm_m2": 13.5, "resistivity_times_mean_free_path_along_worst_axis_1e-16_ohm_m2": 22.0}, "structure": {"cell": {"a": 6.617, "c": 15.912}, "sites": [["Pd", "3a", 0, 0, 0], ["Rh", "3b", 0, 0, 0.5], ["Te", "18f", 0.0084, 0.3052, 0.2505]], "relaxed_in": "r²SCAN+rVV10", "starting_structure": "a calculated one from the Alexandria database"}, "ground_state": {"method": "r²SCAN+rVV10", "program": "dft", "energy_above_hull_meV_per_atom": 87, "magnetic_order": "none"}, "notes_on_the_results": {"notes": ["The plasma frequency is 3.50 eV in the ab plane and 4.68 along c, with a root mean square of 3.93. On their own k-mesh, these sums have 0.54 states per eV and atom at the Fermi level.", "The resistivity times λ is 22.0 × 10⁻¹⁶ Ω m² in the ab plane and 13.5 along c, with a harmonic mean of 18.2."]}, "run_times": {"this_property": ["r²SCAN+rVV10 single point with band energies, 7 runs (8 atoms, 6×6×6 k-mesh): from 8 s (bands at 60 k-points) to 26 s (bands at 1,342 k-points) on 16 vCPUs (AMD EPYC), summing to 1.8 min.", "BoltzTraP2, band interpolation and Boltzmann transport, 4 runs (8 atoms, 5 bands): from 6 s (60 irreducible k-points) to 10 s (1,342 irreducible k-points) on 4 vCPUs (Intel Xeon), summing to 28 s.", "Together these used 31 vCPU-minutes."]}}